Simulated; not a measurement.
{"formula": "MgAl2", "space_group": "Fd-3m", "property": "electric field gradients and quadrupole couplings", "method": {"name": "r²SCAN", "program": "dft", "known_error": "In our tests on 74 crystals, 83 quadrupole couplings of various elements lay typically 10% from the measured ones, and within 25% four times in five, though small ones can be far off."}, "notes": ["The gradients are for atoms at rest. Vzz is the tensor's principal value of largest size. A coupling is the size of eQVzz/h, for the isotope's tabulated quadrupole moment Q (Stone, IAEA, INDC(NDS)-0833, 2021)."], "values": {"sites": {"Mg": {"Vzz_1e21_V_per_m2": 0.0}, "Al": {"Vzz_1e21_V_per_m2": -0.85, "asymmetry": 0.0, "Vzz_axis": "along ⟨111⟩", "isotope": "27Al", "quadrupole_coupling_size_MHz": 3.0, "highest_NQR_line_MHz": 0.899}}}, "structure": {"origin_choice": 2, "cell": {"a": 7.612}, "sites": [["Mg", "8a", 0.125, 0.125, 0.125], ["Al", "16d", 0.5, 0.5, 0.5]], "relaxed_in": "r²SCAN", "starting_structure": "a calculated one from the Alexandria database"}, "ground_state": {"method": "r²SCAN", "program": "dft", "energy_above_hull_meV_per_atom": 1, "magnetic_order": "none"}, "notes_on_the_results": {"notes": ["Among the atoms of Al, Vzz lies along 4 different directions.", "By Löwdin's projections, Al's p orbital along the axis of Vzz holds 0.70 electrons, and the two across it 0.93 each on average. These counts move charge from anions to cations, so they compare only between sites with like neighbours, and to about 0.03 electron. In our tests such counts followed large changes of a gradient, but not always those of about 10%."]}, "run_times": {"this_property": ["r²SCAN single point with electric field gradients, 2 runs (6 atoms): 4 s (12×12×12 k-mesh) and 7 s (15×15×15 k-mesh) on 4 vCPUs (AMD EPYC).", "r²SCAN single point (6 atoms, 9×9×9 k-mesh): 3 s on 4 vCPUs (AMD EPYC).", "Together these used 56 vCPU-seconds."]}}